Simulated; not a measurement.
{"formula": "La2Ni3IrSi4", "space_group": "P-4m2", "property": "relaxed structure and formation energy", "method": {"name": "r²SCAN", "program": "dft", "known_error": "On magnetic metals in our tests, it missed measured formation enthalpies by 0.08 eV per atom and volumes by 2% on average. Its competing phases and elements may have used one too. Put on one zero, their energies agreed within 0.13 meV per atom in nine of ten, but about one magnetic run in fifty ended in another state."}, "notes": ["A learned potential took the relaxation's first steps, and DFT finished it. No distortion of lower symmetry was looked for, except any that an order of spins or orbitals brings, so the crystal may be unstable against one.", "The values with spin–orbit coupling rest on a further run, with no atom moved and the spins started along c. All the others leave it out.", "The hull is built from a list of measured and predicted phases of these elements, in the same method. Most of those were relaxed by a learned potential and then loosely by DFT, which in a few left the potential's cell as it was.", "In our tests the cohesive energies of 22 transition metals missed by 0.4 eV per atom on average, and a compound carries its elements' errors in proportion.", "The states at the Fermi level are averaged over about 0.1 eV.", "A label such as Ni1 counts that element's sites, in the structure's order.", "The formation energy is relative to double hcp La, ferromagnetic fcc Ni, fcc Ir and diamond Si.", "Our list of phases has no other structure of this formula, so none was compared."], "caution": "Some of these results are doubtful; see the notes after them.", "values": {"formation_energy_eV_per_atom": -0.866, "energy_above_hull_meV_per_atom": 0, "cohesive_energy_eV_per_atom": 5.63, "band_gap_eV": 0.0, "states_at_fermi_level_per_eV_per_atom": 0.47, "unenhanced_sommerfeld_coefficient_mJ_per_K2_per_mol_of_atoms": 1.11, "density_g_per_cm3": 7.67, "volume_Å3_per_atom": 16.41, "magnetic_order": "antiferromagnetic", "kind_of_order_is_decided_in_this_method": false, "net_moment_μB_per_formula_unit": 0.0, "formation_energy_with_spin_orbit_eV_per_atom": -0.865, "band_gap_with_spin_orbit_eV": 0.0, "states_at_fermi_level_with_spin_orbit_per_eV_per_atom": 0.47, "dimensions_of_bonding": 3, "is_polar": false, "nearest_neighbours_Å": {"Ni–Si": 2.35, "Ir–Si": 2.4, "La–Ni": 3.12}, "neighbours": {"La": "6 Ni (4 at 3.12 and 2 at 3.28 Å), 8 Si (4 at 3.13 and 4 at 3.15 Å) and 2 Ir at 3.28 Å", "Ni1": "4 Si at 2.40 Å, 4 Ir at 2.88 Å and 4 La at 3.28 Å", "Ni2": "5 Si (4 at 2.35 and 1 at 2.49 Å) and 4 La at 3.12 Å", "Ir": "4 Si at 2.40 Å, 4 Ni at 2.88 Å and 4 La at 3.28 Å", "Si1 and Si2": "4 Ni at 2.35 Å, 4 Si at 2.88 Å and 4 La at 3.13 Å", "Si3": "3 Ni (2 at 2.40 and 1 at 2.49 Å), 2 Ir at 2.40 Å and 4 La at 3.15 Å"}, "shortest_distances_of_other_pairs_Å": {"Ni–Ni": 3.73}, "lowest_mixture_of_other_formulas": [{"formula": "LaNi2Si2", "space_group": "I4/mmm", "share_of_atoms": 0.75, "formation_energy_eV_per_atom": -0.778, "structure_is_from": "the Materials Project"}, {"formula": "LaIr2Si2", "space_group": "I4/mmm", "share_of_atoms": 0.25, "formation_energy_eV_per_atom": -1.125, "structure_is_from": "the Materials Project"}], "energy_above_that_mixture_meV_per_atom": -1}, "structure": {"cell": {"a": 4.071, "c": 9.904}, "sites": [["La", "2g", 0, 0.5, 0.2596], ["Ni", "1a", 0, 0, 0], ["Ni", "2g", 0, 0.5, 0.6196], ["Ir", "1b", 0.5, 0.5, 0], ["Si", "1c", 0.5, 0.5, 0.5], ["Si", "1d", 0, 0, 0.5], ["Si", "2g", 0, 0.5, 0.8707]], "relaxed_in": "r²SCAN", "before_relaxation": {"source": "a calculated one from the Alexandria database", "space_group": "P-4m2", "cell": {"a": 4.084, "c": 9.928}, "sites": [["La", "2g", 0, 0.5, 0.2593], ["Ni", "1a", 0, 0, 0], ["Ni", "2g", 0, 0.5, 0.6204], ["Ir", "1b", 0.5, 0.5, 0], ["Si", "1c", 0.5, 0.5, 0.5], ["Si", "1d", 0, 0, 0.5], ["Si", "2g", 0, 0.5, 0.868]]}}, "notes_on_the_results": {"notes": ["The relaxed crystal is itself among the listed phases, one from Alexandria.", "The magnetic order is undecided, since the lowest states are too close to rank with confidence. DFT often gives a metal weak moments that the real one lacks, so this one's may not be real."]}, "run_times": {"relaxation_and_ground_state": ["The learned potential PET-OMat, first guess at the structure, which DFT may not use (10 atoms): 7 s on 4 vCPUs (Intel Xeon).", "r²SCAN single point, 8 runs: from 13 s (10 atoms, 196 k-points, light settings) to 64 s (20 atoms, 100 k-points, spin-polarised, light settings) on 4 vCPUs (AMD EPYC), summing to 3.9 min.", "r²SCAN single point, 5 runs (spin-polarised): from 18 s (20 atoms, 108 k-points, light settings) to 48 s (20 atoms, 288 k-points) on 16 vCPUs (AMD EPYC), summing to 2.4 min.", "r²SCAN relaxation, 4 runs (spin-polarised): from 22 s (10 atoms, 256 k-points, 5 steps) to 84 s (20 atoms, 288 k-points, 4 steps) on 16 vCPUs (AMD EPYC), summing to 3.1 min.", "r²SCAN single point, 2 runs (spin-polarised, light settings): 52 s (20 atoms, 128 k-points) and 2.8 min (40 atoms, 50 k-points) on 16 vCPUs (AMD EPYC).", "r²SCAN single point with band energies (20 atoms, 288 k-points, bands at 88 k-points, spin-polarised): 89 s on 16 vCPUs (AMD EPYC).", "r²SCAN single point with density of states (20 atoms, 75 k-points, 600-point k-mesh for the density of states, spin-polarised): 39 s on 16 vCPUs (AMD EPYC).", "r²SCAN+SOC single point with density of states (20 atoms, 75 k-points, 600-point k-mesh for the density of states): 7.1 min on 16 vCPUs (AMD EPYC).", "Together these used 5.2 vCPU-hours."]}}